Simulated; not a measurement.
{"material": "amorphous Si₆₉Mg₂₃B₈ oxynitride with 5% N", "family": "silicate glasses and oxynitrides", "design": {"base": "Si", "second": "B", "second_percent": 8, "third": "Mg", "third_percent": 23, "fourth": null, "fourth_percent": 0, "nitrogen": 5}, "nominal_atomic_percent": {"B": 2.98, "Mg": 8.56, "N": 3.14, "O": 59.66, "Si": 25.67}, "method": "One cell of this glass, which learned potentials quenched from the melt and DFT then relaxed. One cell's values scatter about the glass's. Springs kept the hot anions from pairing. So fast a quench leaves more disorder than a real glass has, and the composition may really crystallise or unmix. VASP then calculated the cells in r²SCAN+rVV10 at one k-point, without spin. A cell counts as relaxed if no force is over 0.15 eV/Å. A learned potential proposes how the ions follow a strain or a field, and directions in which it slides are pinned. That can leave one cell's modulus a fifth too high. The moduli are Voigt's averages, an upper bound. Neighbours are counted within 1.32 times the cation's usual distance to its three nearest anions, and their means are over the cations. The mean bond length averages each kind of bond's median. The formation energy is from the elements' crystals and molecules, whose runs had their own cutoff and k-meshes, with no correction. The electrons' responses are plain r²SCAN's. The spectrum is of independent electrons on a finer mesh, with the empty bands raised by HSE06's shift. Tauc's line is fitted where α is 30,000 to 200,000 per cm, and no gap is given where it ends well below the cells' lowest transitions. The index is at 633 nm, from ε∞ in a finite field, with that spectrum's dispersion.", "check_against_measurements": {"summary": "Against measurements on dense films and bulk glasses of oxides and oxynitrides, this method's mean error, and its root-mean-square error in a change, were: density 1% low and 5% (45 cases); Young's modulus 18% low and 21% (29 cases); index 1% high and 3% (34 cases); dielectric constant κ 3% low and 37% (76 cases); Tauc gap 13% low and 23% (31 cases, and 1 with no value). Over amorphous materials of all sorts, they were 1% high and 2% for 50 bond lengths, and 1% high and 13% for 53 coordination numbers. No formation energy or thermal conductivity was compared.", "properties": {"density": {"bar": "met", "least_change_taken_as_resolved": "12%"}, "Young's modulus": {"bar": "missed, with an error in a change of 21% (23% among films), against a bar of 11% and 64% for predicting no change", "least_change_taken_as_resolved": "26%"}, "refractive index": {"bar": "missed, with an error in a change of 4.1% among films, against a bar of 3.5% and 19% for predicting no change", "least_change_taken_as_resolved": "7%"}, "dielectric constant κ": {"bar": "missed, with an error in a change of 37% (45% among films), against a bar of 15% and 90% for predicting no change", "least_change_taken_as_resolved": "57%"}, "Tauc gap": {"bar": "missed, with an error in a change of 23%, against a bar of 9% and 39% for predicting no change", "least_change_taken_as_resolved": "26%"}, "mean bond length": {"bar": "missed, with an error in a change of 2.7% among films, against a bar of 2% and 22% for predicting no change", "least_change_taken_as_resolved": "4%"}, "mean coordination number": {"bar": "missed, with an error in a change of 13% (15% among films), against a bar of 10% and 69% for predicting no change", "least_change_taken_as_resolved": "17%"}}}, "atoms_in_the_cell": {"B": 3, "Mg": 8, "N": 3, "O": 58, "Si": 25}, "density_g_per_cm3": 2.594, "youngs_modulus_gpa": 89.818, "mean_coordination": 4.028, "mean_bond_length_angstrom": 1.714, "formation_energy_ev_per_atom": -2.852, "static_dielectric_constant": 5.548, "refractive_index": 1.568, "tauc_gap_ev": 6.233, "bulk_modulus_gpa": 59.24, "shear_modulus_gpa": 36.005, "electronic_dielectric_constant": 2.427, "hse06_gap_between_levels_at_gamma_ev": 5.342, "failures": [], "structure_from_the_learned_potential": {"cubic_cell_side_angstrom": 10.699, "positions_angstrom": {"B": [[8.53, 0.396, 0.505], [3.081, 7.224, 7.408], [7.458, 5.125, 7.391]], "Mg": [[1.341, 6.475, 0.631], [7.235, 8.904, 8.126], [9.854, 5.232, 9.063], [5.686, 6.731, 9.095], [6.778, 4.263, 10.168], [10.503, 2.782, 0.079], [2.632, 4.097, 1.442], [8.048, 1.059, 8.725]], "N": [[2.257, 4.38, 7.826], [4.886, 4.344, 9.082], [7.013, 8.464, 1.502]], "O": [[9.13, 4.063, 5.164], [1.375, 5.448, 2.313], [0.132, 6.842, 9.877], [9.963, 6.648, 4.732], [5.862, 1.987, 1.665], [6.878, 2.619, 9.016], [8.836, 8.742, 3.659], [7.454, 10.568, 10.457], [1.677, 5.114, 5.103], [6.201, 7.445, 7.23], [1.276, 9.832, 7.98], [6.526, 4.229, 6.95], [10.098, 1.787, 4.384], [5.079, 6.016, 5.172], [0.844, 0.157, 5.754], [5.071, 10.298, 0.796], [0.171, 9.458, 10.434], [3.9, 10.555, 8.209], [9.66, 4.639, 0.28], [1.802, 6.923, 7.058], [3.577, 4.772, 3.27], [1.966, 8.421, 1.532], [8.067, 5.953, 6.453], [0.963, 2.666, 6.376], [5.539, 6.469, 2.634], [10.525, 5.33, 6.963], [0.7, 8.698, 3.865], [3.796, 7.939, 6.527], [2.495, 10.368, 10.317], [10.031, 8.863, 6.157], [8.734, 8.341, 9.211], [9.589, 7.975, 1.173], [2.011, 1.642, 8.623], [9.153, 1.423, 10.636], [4.53, 0.098, 5.754], [1.169, 0.084, 1.902], [1.344, 2.646, 1.369], [1.868, 1.798, 3.916], [3.474, 1.398, 1.962], [5.542, 8.579, 4.791], [6.535, 10.696, 7.633], [6.334, 6.081, 0.172], [9.542, 0.304, 7.68], [0.049, 3.352, 8.912], [5.912, 8.59, 9.652], [7.772, 2.301, 3.549], [2.649, 5.152, 10.519], [5.942, 4.017, 3.522], [4.912, 2.121, 7.272], [3.639, 6.629, 8.541], [2.75, 7.145, 3.761], [9.672, 3.875, 2.712], [3.236, 9.625, 3.699], [8.828, 10.489, 1.703], [7.472, 3.772, 1.332], [5.45, 0.099, 3.338], [8.105, 6.056, 2.171], [7.856, 5.234, 8.691]], "Si": [[0.81, 1.62, 5.147], [9.164, 2.996, 3.978], [1.282, 2.929, 7.969], [3.353, 5.001, 9.037], [4.927, 0.702, 1.943], [9.908, 8.133, 10.23], [5.257, 7.468, 5.946], [9.415, 5.525, 5.749], [1.897, 1.469, 2.322], [6.714, 2.988, 2.561], [8.582, 8.912, 2.062], [1.451, 5.391, 6.704], [4.683, 9.911, 4.444], [10.043, 8.281, 4.645], [10.683, 10.165, 6.983], [5.736, 3.271, 8.054], [1.429, 9.772, 0.656], [6.728, 6.77, 1.556], [2.395, 0.054, 8.725], [2.203, 5.634, 3.668], [5.082, 5.363, 3.698], [8.825, 4.714, 1.623], [2.151, 8.54, 3.226], [6.327, 9.423, 0.226], [5.052, 0.492, 7.247]]}}, "structure_relaxed_by_dft": {"cubic_cell_side_angstrom": 10.673, "positions_angstrom": {"B": [[8.507, 0.406, 0.509], [3.066, 7.224, 7.383], [7.432, 5.135, 7.339]], "Mg": [[1.328, 6.453, 0.628], [7.198, 8.874, 8.11], [9.835, 5.24, 9.037], [5.662, 6.701, 9.081], [6.799, 4.253, 10.136], [10.467, 2.799, 0.089], [2.623, 4.087, 1.44], [8.043, 1.058, 8.702]], "N": [[2.247, 4.367, 7.808], [4.886, 4.358, 9.052], [6.99, 8.444, 1.503]], "O": [[9.12, 4.03, 5.167], [1.353, 5.433, 2.304], [0.145, 6.842, 9.835], [9.964, 6.616, 4.701], [5.841, 2.002, 1.636], [6.883, 2.626, 8.976], [8.804, 8.714, 3.665], [7.428, 10.548, 10.434], [1.654, 5.073, 5.09], [6.182, 7.408, 7.218], [1.293, 9.776, 7.977], [6.504, 4.226, 6.906], [10.072, 1.748, 4.383], [5.045, 5.997, 5.164], [0.879, 0.137, 5.754], [5.045, 10.272, 0.791], [0.155, 9.455, 10.419], [3.9, 10.531, 8.199], [9.646, 4.669, 0.29], [1.793, 6.91, 7.015], [3.552, 4.738, 3.266], [1.965, 8.39, 1.529], [8.032, 5.959, 6.384], [0.944, 2.654, 6.369], [5.486, 6.449, 2.61], [10.486, 5.321, 6.954], [0.7, 8.688, 3.846], [3.788, 7.943, 6.504], [2.495, 10.337, 10.31], [10.021, 8.823, 6.148], [8.704, 8.328, 9.187], [9.568, 7.95, 1.175], [1.994, 1.629, 8.618], [9.132, 1.433, 10.613], [4.522, 0.097, 5.738], [1.156, 0.081, 1.918], [1.329, 2.643, 1.364], [1.868, 1.806, 3.916], [3.459, 1.396, 1.958], [5.551, 8.557, 4.771], [6.53, 10.669, 7.611], [6.351, 6.059, 0.17], [9.543, 0.303, 7.664], [0.038, 3.353, 8.9], [5.884, 8.558, 9.627], [7.752, 2.279, 3.534], [2.641, 5.139, 10.495], [5.935, 4.015, 3.506], [4.897, 2.121, 7.26], [3.618, 6.625, 8.518], [2.739, 7.111, 3.766], [9.658, 3.857, 2.717], [3.246, 9.597, 3.677], [8.801, 10.471, 1.71], [7.476, 3.767, 1.328], [5.456, 0.119, 3.326], [8.076, 6.047, 2.214], [7.847, 5.237, 8.638]], "Si": [[0.815, 1.6, 5.145], [9.145, 2.965, 3.976], [1.272, 2.919, 7.958], [3.343, 4.995, 9.012], [4.914, 0.711, 1.929], [9.883, 8.122, 10.201], [5.243, 7.449, 5.927], [9.395, 5.507, 5.722], [1.884, 1.47, 2.323], [6.702, 2.982, 2.546], [8.556, 8.891, 2.067], [1.439, 5.373, 6.687], [4.69, 9.891, 4.424], [10.027, 8.254, 4.631], [0.006, 10.118, 6.975], [5.725, 3.278, 8.028], [1.419, 9.747, 0.669], [6.706, 6.753, 1.565], [2.397, 0.046, 8.72], [2.178, 5.606, 3.662], [5.051, 5.344, 3.688], [8.815, 4.722, 1.641], [2.156, 8.51, 3.222], [6.304, 9.398, 0.225], [5.045, 0.494, 7.229]]}}, "run_times": ["melt and quench on the learned potential PET-MAD-S 1.6 (with VASP's single points, to correct its pressure), 6 runs (97 to 102 atoms): 2,776 to 3,602 s each on 4 vCPUs (Intel Xeon).", "r²SCAN+rVV10 relaxation in VASP, 6 runs (97 to 102 atoms): 209 to 412 s each on 16 vCPUs (AMD EPYC, Intel Xeon).", "r²SCAN response to a field in VASP, 4 runs (97 to 102 atoms): 581 to 1,886 s each on 16 vCPUs (AMD EPYC, Intel Xeon).", "r²SCAN+rVV10 force constants in VASP, 4 runs (97 to 102 atoms): 391 to 982 s each on 16 vCPUs (AMD EPYC, Intel Xeon).", "r²SCAN+rVV10 elastic constants in VASP, 6 runs (97 to 102 atoms): 545 to 1,047 s each on 16 vCPUs (AMD EPYC, Intel Xeon).", "HSE06 levels in VASP, 4 runs (97 to 102 atoms): 104 to 149 s each on 16 vCPUs (AMD EPYC, Intel Xeon).", "r²SCAN optical spectrum in VASP, 4 runs (97 to 102 atoms): 282 to 427 s each on 16 vCPUs (AMD EPYC, Intel Xeon)."]}